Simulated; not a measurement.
{"formula": "Rb3Pu3SnSe8", "space_group": "R-3m", "property": "electric field gradients and quadrupole couplings", "method": {"name": "r²SCAN+rVV10", "program": "dft", "known_error": "In our tests on 74 crystals, none a known magnet or with a U, 83 quadrupole couplings lay typically 10% from the measured ones, but small ones can be far off, and in four salts with nearly degenerate d orbitals Fe's Mössbauer splittings were mostly 1.6 to 3 times too large."}, "notes": ["The gradients are for atoms at rest. Vzz is the tensor's principal value of largest size. A coupling is the size of eQVzz/h, for the isotope's tabulated quadrupole moment Q (Stone, IAEA, INDC(NDS)-0833, 2021). A site's number counts its element's sites in the structure's order.", "Spin–orbit coupling is left out, which can move the gradients at and beside Pu and Sn. In our tests it moved some heavy elements' by next to nothing, and Bi's in Bi₂Se₃ by over half.", "The gradients are those of the magnetic state, whose order, uneven filling of the orbitals or slight distortion can give a site a gradient or an asymmetry that the structure's symmetry forbids. Where it makes a site's atoms differ, the largest is given. An NQR line leaves out the hyperfine field of that order, which would split it.", "The remaining notes are on the crystal's structure and ground state.", "A partly filled 5f shell has several states in r²SCAN, and a calculation can end in one that is up to 0.1 eV per atom above the lowest, with another gap and another ranking of the magnetic orders.", "r²SCAN puts the filled 5f levels of plutonium too high and the empty ones too low, which can close a gap, and then makes its magnetic order unreliable.", "r²SCAN+rVV10 can give a metal moments that are too large, or that the real one lacks, and can choose the wrong order."], "caution": "Some of these results are doubtful; see the notes after them.", "structure": {"cell": {"a": 8.437, "c": 23.968}, "sites": [["Rb", "9d", 0.5, 0, 0.5], ["Pu", "9e", 0.5, 0, 0], ["Sn", "3a", 0, 0, 0], ["Se", "6c", 0, 0, 0.2668], ["Se", "18h", 0.1726, 0.8274, 0.6031]], "relaxed_in": "r²SCAN+rVV10", "starting_structure": "a calculated one from the Alexandria database"}, "values": {"sites": {"Rb": {"Vzz_1e21_V_per_m2": -5.03, "asymmetry": 0.27, "Vzz_axis": "along c", "isotope": "87Rb", "quadrupole_coupling_size_MHz": 16.3, "highest_NQR_line_MHz": 8.23}, "Pu": {"Vzz_1e21_V_per_m2": null}, "Sn": {"Vzz_1e21_V_per_m2": -1.55, "asymmetry": 0.0}, "Se1": {"Vzz_1e21_V_per_m2": null}, "Se2": {"Vzz_1e21_V_per_m2": 18.0, "asymmetry": 0.02}}}, "ground_state": {"method": "r²SCAN+rVV10", "program": "dft", "energy_above_hull_meV_per_atom": 33, "magnetic_order": "ferromagnetic", "kind_of_order_is_decided_in_this_method": false}, "notes_on_the_results": {"notes": ["In 10²¹ V/m², Vzz comes out as −11.7 (asymmetry 0.44) at Pu. That isn't given as a value, since the f shell may be partly filled, and this calculation can't be relied on for which of its orbitals are filled.", "In 10²¹ V/m², Vzz comes out as +0.21 (asymmetry 0.00) at Se1. That isn't given as a value, since it changes much with the k-points.", "At Sn and Se2, a coarser mesh of k-points may change the gradient by up to a quarter, or by 0.04 × 10²¹ V/m² where it is small.", "The remaining notes are on the crystal's structure and ground state.", "The ground state's moments on plutonium are the spins alone, without the orbital moments that spin–orbit coupling brings. The real moments on plutonium, and their order, may be quite different, or they may vanish.", "The magnetic order is undecided, since the lowest states are too close to rank with confidence.", "Spin–orbit coupling takes the ground state's density of states at the Fermi level from 0.55 to 0.66 per eV per atom."]}, "run_times": {"this_property": ["r²SCAN+rVV10 single point with electric field gradients, 2 runs (15 atoms, spin-polarised): 2.0 min (432 k-points) and 2.2 min (6×6×6 k-mesh) on 16 vCPUs (Intel Xeon)."]}}